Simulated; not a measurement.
{"material": "P4₂/mnm TaO₂(100) on P6₂22 NbSi₂(0001)", "family": "joints between two conductors", "design": {"substrate": "NbSi2", "film": "TaO2", "fit": 1}, "method": "One abrupt interface between two stoichiometric slabs in vacuum, at 0 K, with the film strained to the substrate. Indices are on the axes of each space group's standard setting. Each crystal was relaxed beforehand in r²SCAN+rVV10 in VASP. The learned potential PET-MAD ranked its faces and endings, and with D3 chose the arrangement, and but for magnetic metals and some other magnets set the film's thinning and inner displacements and each slab's far face, which DFT holds as they are. r²SCAN+rVV10 in our DFT code (PAW, 480 eV, dipole correction) relaxed up to 6 Å on each side of the interface, and the same atoms of each slab alone, for up to three pairs of endings. The values are those of the pair with the highest work of separation less the cost of its two cuts, which is the potential's less what the bare slabs gain in DFT.", "check_against_measurements": {"summary": "The works were compared with published values for 30 pairs. The 6 pairs of solid elements, whose values rest on estimated surface energies, were 0.27 J/m² off (root mean square), but the 24 of a metal on a carbide, nitride or boride, mostly measured as liquid drops and then raised by 28% (the median by which the solid metals' calculated surface energies exceed their liquids' measured surface tensions), were 1.3 J/m² too high on average, and their differences hardly beat predicting none (1.15 against 1.26 J/m²). The work functions of 41 faces, nearly all of elements, were 0.31 eV off, and 0.11 eV too low on average. Works between other compounds, and the distance, are unchecked. About a fifth of the library was added after this comparison: most of its magnets, ordered alloys and semimetals, every crystal of over 24 atoms, and those with Pr, Nd or a noble gas.", "properties": {"work of separation": {"bar": "missed, with an error in a change of 1.18 J/m², against a bar of 0.45 and 1.44 for predicting no change", "least_change_taken_as_resolved": "1.45 J/m²"}, "contact potential": {"bar": "missed, with an error in a change of 0.41 eV, against a bar of 0.30 and 0.82 for predicting no change", "least_change_taken_as_resolved": "0.45 eV"}}}, "warnings": ["Nothing tests how far the two crystals would react in time, or whether this interface could be grown. Other faces, endings or oxygen contents can give very different values."], "substrate": {"formula": "NbSi2", "space_group": "P6_222", "lattice_lengths_A": [4.785, 4.785, 6.576], "face": "(0001)", "cells_in_the_ending": 1, "outer_planes_before_relaxing": "NbSi₂, NbSi₂ at 2.2 Å", "on_the_relaxed_bare_face": "each element's outermost atom lies at a depth of 0.0 Å for Si and 0.1 Å for Nb", "bare_work_function_eV": 4.1}, "film": {"formula": "TaO2", "space_group": "P4_2/mnm", "lattice_lengths_A": [4.948, 4.948, 2.853], "face": "(100)", "cells_in_the_ending": 1, "outer_planes_before_relaxing": "O, Ta at 1.1 Å, O at 2.1 Å, O at 2.5 Å", "on_the_relaxed_bare_face": "each element's outermost atom lies at a depth of 0.0 Å for O and 1.2 Å for Ta", "note": "The lattice lengths are the unstrained crystal's, and the bare levels the strained film's.", "bare_work_function_eV": 5.25}, "fit": "3 cells of TaO₂(100) on 2 of NbSi₂(0001), with [010] along [11-20], in 39.7 Å² and 81 atoms; the film is strained by −3.2% and −3.3% in the plane and +3.8% along its normal", "values": {"work_of_separation_J_per_m2": 2.14, "shortest_distance_across_A": 1.75, "contact_potential_eV": 1.15}, "standard_errors": {}, "definitions": {"work_of_separation_J_per_m2": "The energy to part the interface into two relaxed slabs, with the film still strained.", "shortest_distance_across_A": "The shortest distance between an atom of the substrate and one of the film.", "contact_potential_eV": "The film's work function less the substrate's, on the bare faces that join."}, "search": ["the learned potential PET-MAD, with D3's dispersion, relaxed 32 placings, and has a work of separation of 1.95 J/m² for this one", "NbSi₂ ends, before relaxing and in one cell of its face, in NbSi₂, NbSi₂ at 2.2 Å", "TaO₂ ends, before relaxing and in one cell of its face, in O, Ta at 1.1 Å, O at 2.1 Å, O at 2.5 Å"], "other_endings": [], "bonding": "shortest distance across 1.75 Å (O–Si, the film's atom first); contacts within 1.17 times their covalent radii and 0.7 Å of both atoms' shortest: O–Si 5.0 per nm² at 1.75 Å, O–Nb 2.5 per nm² at 2.05 Å, Ta–Si 5.0 per nm² at 2.66–2.67 Å, Ta–Nb 2.5 per nm² at 2.91 Å", "structure": {"cell_A": [[4.785, 0.0, 0.0], [0.0, 8.287, 0.0], [0.0, 0.0, 38.4]], "symbols": "Nb Si Si Nb Si Si Nb Si Si Nb Si Si Nb Si Si Nb Si Si Nb Si Si Nb Si Si Nb Si Si Nb Si Si Nb Si Si Nb Si Si O Ta O O Ta O O Ta O O Ta O O Ta O O Ta O O Ta O O Ta O O Ta O O Ta O O Ta O O Ta O O Ta O O Ta O O Ta O", "substrate_atoms": 36, "positions_from_the_learned_potential_A": [[0.0, 4.15, 6.94], [2.45, 2.78, 6.88], [4.72, 1.37, 6.88], [1.19, 2.07, 9.08], [3.53, 3.49, 9.06], [3.64, 0.66, 9.06], [3.59, 2.07, 11.24], [1.25, 3.49, 11.25], [1.15, 0.66, 11.24], [4.77, 4.13, 13.43], [2.38, 2.81, 13.45], [0.01, 1.33, 13.44], [1.19, 2.07, 15.68], [3.53, 3.47, 15.66], [3.62, 0.67, 15.66], [3.6, 2.07, 17.84], [1.22, 3.55, 17.84], [1.22, 0.59, 17.84], [2.39, 0.0, 6.94], [0.05, 6.92, 6.88], [2.33, 5.51, 6.88], [3.58, 6.22, 9.08], [1.14, 7.64, 9.06], [1.25, 4.8, 9.06], [1.2, 6.22, 11.24], [3.64, 7.63, 11.25], [3.54, 4.8, 11.24], [2.41, 0.02, 13.42], [0.01, 6.98, 13.41], [2.39, 5.45, 13.41], [3.59, 6.22, 15.58], [1.14, 7.65, 15.53], [1.26, 4.78, 15.53], [1.25, 6.22, 17.63], [3.65, 7.59, 17.78], [3.66, 4.85, 17.77], [2.66, 6.22, 31.52], [2.2, 7.6, 30.25], [0.85, 6.22, 29.61], [3.41, 7.6, 28.79], [4.65, 6.22, 27.81], [1.07, 7.6, 26.88], [3.43, 6.22, 26.28], [2.27, 7.6, 25.27], [1.1, 6.22, 24.29], [3.51, 7.57, 23.74], [4.66, 6.22, 22.64], [1.12, 7.65, 21.81], [3.4, 6.22, 21.07], [2.34, 7.71, 20.06], [1.07, 6.22, 19.69], [2.66, 3.45, 31.52], [2.2, 4.84, 30.25], [0.85, 3.46, 29.61], [3.41, 4.84, 28.79], [4.65, 3.46, 27.81], [1.07, 4.84, 26.88], [3.43, 3.46, 26.28], [2.27, 4.84, 25.27], [1.08, 3.46, 24.37], [3.51, 4.87, 23.75], [4.67, 3.57, 22.74], [1.12, 4.79, 21.8], [3.39, 3.46, 21.27], [2.34, 4.72, 20.05], [0.78, 3.37, 19.54], [2.66, 0.69, 31.52], [2.2, 2.07, 30.25], [0.85, 0.69, 29.61], [3.41, 2.08, 28.79], [4.65, 0.7, 27.81], [1.07, 2.08, 26.88], [3.43, 0.69, 26.28], [2.27, 2.07, 25.27], [1.08, 0.69, 24.37], [3.58, 2.08, 23.73], [4.67, 0.58, 22.74], [0.98, 2.08, 22.0], [3.4, 0.69, 21.27], [2.17, 2.07, 20.3], [0.78, 0.77, 19.56]], "relaxed_positions_A": [[0.0, 4.15, 6.94], [2.45, 2.78, 6.88], [4.72, 1.37, 6.88], [1.19, 2.07, 9.08], [3.53, 3.49, 9.06], [3.64, 0.66, 9.06], [3.59, 2.07, 11.24], [1.25, 3.49, 11.25], [1.15, 0.66, 11.24], [4.78, 4.13, 13.43], [2.39, 2.81, 13.46], [0.01, 1.34, 13.45], [1.19, 2.08, 15.73], [3.5, 3.5, 15.66], [3.64, 0.66, 15.65], [3.58, 2.06, 17.84], [1.12, 3.56, 17.9], [1.13, 0.57, 17.89], [2.39, 0.0, 6.94], [0.05, 6.92, 6.88], [2.33, 5.51, 6.88], [3.58, 6.22, 9.08], [1.14, 7.64, 9.06], [1.25, 4.8, 9.06], [1.2, 6.22, 11.24], [3.64, 7.63, 11.25], [3.54, 4.8, 11.24], [2.4, 0.02, 13.43], [0.0, 6.98, 13.42], [2.4, 5.45, 13.41], [3.6, 6.21, 15.59], [1.13, 7.63, 15.56], [1.28, 4.81, 15.56], [1.25, 6.21, 17.69], [3.61, 7.62, 17.78], [3.65, 4.83, 17.8], [2.63, 6.21, 31.59], [2.17, 7.59, 30.31], [0.82, 6.21, 29.67], [3.38, 7.59, 28.85], [4.62, 6.21, 27.88], [1.04, 7.59, 26.94], [3.4, 6.21, 26.35], [2.24, 7.59, 25.33], [1.11, 6.21, 24.35], [3.51, 7.55, 23.81], [4.59, 6.21, 22.65], [1.08, 7.63, 21.88], [3.36, 6.21, 21.1], [2.29, 7.74, 20.11], [1.07, 6.21, 19.73], [2.63, 3.44, 31.59], [2.17, 4.82, 30.31], [0.82, 3.44, 29.67], [3.38, 4.83, 28.85], [4.62, 3.45, 27.88], [1.04, 4.83, 26.94], [3.4, 3.44, 26.35], [2.24, 4.82, 25.33], [1.09, 3.44, 24.41], [3.51, 4.86, 23.81], [4.63, 3.56, 22.79], [1.08, 4.79, 21.87], [3.37, 3.43, 21.33], [2.29, 4.68, 20.09], [0.71, 3.35, 19.58], [2.63, 0.68, 31.59], [2.17, 2.06, 30.31], [0.82, 0.68, 29.67], [3.38, 2.07, 28.85], [4.62, 0.69, 27.88], [1.04, 2.07, 26.94], [3.4, 0.68, 26.35], [2.24, 2.06, 25.33], [1.09, 0.68, 24.41], [3.57, 2.06, 23.8], [4.64, 0.57, 22.8], [0.95, 2.06, 22.04], [3.37, 0.7, 21.33], [2.14, 2.06, 20.36], [0.72, 0.77, 19.58]], "largest_force_eV_per_A": 0.012}, "run_times": ["structure search with the learned potential PET-MAD and D3 (81 atoms): 120 s on 16 vCPUs (AMD EPYC).", "r²SCAN+rVV10 relaxation of a slab in our DFT code, 3 runs (36 to 81 atoms): 74 to 172 s each on 16 vCPUs (Intel Xeon).", "r²SCAN+rVV10 single point of a slab in our DFT code, 3 runs (36 to 81 atoms): 43 to 136 s each on 16 vCPUs (Intel Xeon)."]}